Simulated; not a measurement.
{"material": "amorphous Y₂O₃", "defect": "interstitial Cl", "method": "These results are calculated by density functional theory, in the hybrid HSE06 unless a key names another functional. The film is modelled by 6 periodic cells, with no surface, which were chosen from 12 for a low energy and a wide gap. First the learned potential PET-MAD-S 1.6 quenched them from the melt at about 600 K/ps, with springs to keep hot anions from pairing. r²SCAN then aged each by keeping whichever of over 100 local disturbances lowered it, and r²SCAN+rVV10 relaxed it to zero stress. Plain r²SCAN then relaxed its atoms once more. Each site is a random hollow of a cell. The film only relaxes about the defect, and isn't melted or annealed with it, so an impurity that was there during growth may be bonded otherwise. The search can move the defect by a bond or more, and to another place at each charge. Our plane-wave PAW DFT code relaxed each charge at fixed volume and spin, first in r²SCAN (500 eV) from distorted starts and from the neighbouring charges' structures, and then in HSE06 (450 eV) from the best of those, and at some sites also from the bond that two holes make in the cell with nothing added, at the k-point (¼, ¼, ¼), with Γ too for the band edges. Spin–orbit coupling and zero-point motion are left out. Charged cells have Kumagai and Oba's correction, and vertical levels that of Gake et al., both in our own code, with the film's dielectric constants from perturbation theory in r²SCAN, at Γ in one to three of its cells. A carrier that is trapped away from the defect gets a point charge of its own, even in a neutral cell. Where such a neutral has one pair and no spin, the defect's point charge is shifted by the dipole of the ions' moves. With a distant carrier the correction is rough, and can be off by more than the error stated below.", "known_error": "In our tests, mostly on vacancies, H and main-group guests in oxides and nitrides, a site's thermodynamic level in HSE06 moved by 0.05 eV in VASP at the same structures (root mean square), by 0.2 in a cell four times as large, and by 0.2 with 60% more starts, which moved a mean of six sites by 0.1. Most hardly moved, and a few by 1 eV or more. Those starts moved HSE06's vertical levels by 0.4 eV, and formation energies in both HSE06 and r²SCAN by 0.2, apart from two sites in Si₃N₄. Where we compared them, HSE06's gaps of such cells lay from about 1.5 eV under measured ones (SiO₂ and AlN) to about 1 over (Nb₂O₅), so whether a level near an edge is in a real film's gap isn't settled.", "check_against_measurements": "In HSE06, eleven vertical levels in amorphous oxides were 0.9 eV from measured absorption, photoemission and detrapping energies (root mean square), which misses our bar of 0.6, though an absorption also has the attraction that these leave out. The error in a change was 1.2 eV, against 2.1 for predicting none. HSE06's thermodynamic levels in two silicate glasses failed against redox potentials in melts: under 80% of pairs were in order, and changes were worse than predicting none. A melt compensates each charge and these cells don't, and the errors follow the defect's charge, by about 1 eV for each unit.", "definitions": "A level is the Fermi level at which two relaxed charges are equal in energy, whatever barrier lies between them. A vertical level keeps the atoms of its first charge, and has no attraction between electron and hole. Each method's edges are its own highest filled and lowest empty levels of the same cell with nothing added. They can be tail states, and they and the film's own traps can lie on the miscoordinated atoms that a fast quench leaves. U is the level at which a charge gains an electron less that at which it loses one. It is given only at sites where every carrier is on or beside the defect, so its mean needn't be the difference of the mean levels. A carrier counts as spread if under about half of it lies in a sphere of 15 atoms' volume. So small a cell can't hold a shallow, hydrogen-like state. A state with no unpaired electron is spin-restricted. Some vertical levels' final states were also tried with two unpaired electrons, of parallel or opposed spins, and the lowest that is on or beside the defect counts. Each method has its own state of each charge, which is the lowest that it found before any correction, except that one with a spread carrier has to be 0.7 eV lower to count, and one with a carrier trapped elsewhere 0.5 eV. Charges that weren't tried can be lower, as the film itself can trap further carriers. A bond is any contact within 0.45 Å of the covalent radii's sum that no third atom bridges at over 80°. But two cations, or two anions, that have two N or O neighbours in common count as bonded only if they share a filled orbital near the gap. Formation energies have the Fermi level at the method's own valence edge, and exchange atoms with Cl₂ molecules. They leave out what the glass itself gained, where undoing the defect shows a gain. An atom's spin or share is that in its Voronoi cell. Where a state lists contacts between the film's cations, two that have an N or O neighbour in common appear only if they share a filled orbital near the gap. A real bond can be missing from that list.", "charges_tried": ["+1", "0", "−1"], "site": "6 of 6", "place_angstrom": [5.3, 0.53, 2.95], "the_host_cells_atoms_by_number_of_bonds_in_r2scan": {"O": {"3": 6, "4": 49, "5": 8}, "Y": {"5": 8, "6": 24, "7": 10}}, "structure_before_relaxing_made_from_the_r2scan_host": {"lattice_angstrom": [[11.605, -0.215, 0.183], [-0.215, 11.305, 0.391], [0.176, 0.379, 11.772]], "positions_angstrom": {"O1": [-0.41, 0.93, 12.12], "O2": [6.47, 3.55, 2.12], "O3": [4.42, 1.13, 8.62], "O4": [11.68, 0.71, 3.46], "O5": [8.88, 2.9, -0.3], "O6": [1.23, 11.81, 10.19], "O7": [3.0, 3.74, 3.3], "O8": [2.15, 9.4, 5.01], "O9": [9.16, 2.16, 5.66], "O10": [8.47, 10.74, 4.76], "O11": [7.64, 7.24, 1.96], "O12": [4.98, 7.55, 0.39], "O13": [8.04, 4.28, 8.83], "O14": [4.86, 3.92, 7.53], "O15": [8.66, 6.51, 5.47], "O16": [3.49, 5.86, 12.77], "O17": [0.85, 2.41, 6.83], "O18": [4.83, 4.09, 11.11], "O19": [11.3, 9.47, 8.98], "O20": [5.01, 6.1, 3.46], "O21": [5.11, 1.3, 1.24], "O22": [7.23, 9.46, 10.69], "O23": [4.6, -0.33, 10.94], "O24": [2.34, 4.78, 6.67], "O25": [6.36, 1.34, 4.34], "O26": [8.98, 1.95, 2.37], "O27": [11.36, -3.45, 5.2], "O28": [9.47, 0.13, 8.79], "O29": [1.27, 5.85, 9.19], "O30": [10.18, 9.02, 3.08], "O31": [7.47, 10.83, 1.96], "O32": [4.38, 6.94, 6.11], "O33": [2.37, 1.24, 0.44], "O34": [9.74, 6.92, 9.36], "O35": [5.02, 9.41, 8.68], "O36": [10.98, -0.19, 6.25], "O37": [11.0, 2.53, 9.35], "O38": [3.23, 0.76, 3.18], "O39": [2.44, 7.26, 3.02], "O40": [6.64, 6.77, 8.23], "O41": [6.85, 1.7, 10.5], "O42": [1.17, 6.44, 0.11], "O43": [11.4, 6.46, 3.01], "O44": [8.24, 9.14, 7.31], "O45": [4.02, 2.17, 5.59], "O46": [4.13, 6.34, 9.62], "O47": [10.5, 8.8, 11.59], "O48": [11.62, 3.65, 3.72], "O49": [10.12, 5.8, 12.34], "O50": [1.66, 9.56, 1.69], "O51": [8.98, 4.79, 3.36], "O52": [2.45, 3.23, 9.67], "O53": [2.2, -0.04, 7.03], "O54": [4.93, 9.97, 5.59], "O55": [4.92, 9.47, 2.63], "O56": [7.24, 1.13, 7.72], "O57": [1.97, 8.42, 8.15], "O58": [10.48, 4.89, 6.88], "O59": [6.31, 4.12, 5.04], "O60": [6.84, 8.33, 4.67], "O61": [0.95, 3.95, 12.55], "O62": [1.82, 8.77, -0.97], "O63": [6.85, 6.02, 11.0], "Y64": [6.01, 2.39, 6.48], "Y65": [12.11, 10.28, 11.99], "Y66": [0.63, 9.45, 6.77], "Y67": [9.24, 9.2, 9.6], "Y68": [9.89, -0.1, 2.38], "Y69": [11.25, 1.9, 5.21], "Y70": [2.97, 6.59, 7.81], "Y71": [7.95, 2.93, 3.99], "Y72": [4.27, 2.02, 10.8], "Y73": [4.12, 8.07, 4.18], "Y74": [10.21, 3.65, 1.7], "Y75": [6.04, 11.23, 9.72], "Y76": [6.54, 8.94, 1.12], "Y77": [1.57, 5.32, 2.31], "Y78": [12.02, 4.1, 8.07], "Y79": [7.13, 6.16, 3.88], "Y80": [2.92, 10.37, 9.27], "Y81": [4.12, 4.8, 5.22], "Y82": [8.73, 6.05, 7.61], "Y83": [3.48, 10.9, 1.71], "Y84": [4.79, 2.4, 3.14], "Y85": [0.05, 0.7, 8.11], "Y86": [0.46, 7.74, 9.99], "Y87": [3.21, 11.25, 5.59], "Y88": [0.73, 8.62, 3.51], "Y89": [3.0, 2.51, 7.56], "Y90": [2.8, 7.74, 0.74], "Y91": [7.24, 1.73, 0.84], "Y92": [6.44, 10.56, 4.01], "Y93": [8.85, 5.36, 10.76], "Y94": [1.61, 2.08, 2.36], "Y95": [0.57, 1.98, -0.86], "Y96": [9.12, 8.68, 5.16], "Y97": [5.59, 5.66, 12.82], "Y98": [9.82, 7.26, 1.63], "Y99": [5.84, 4.81, 9.26], "Y100": [2.65, 5.15, 10.88], "Y101": [10.55, 5.49, 4.78], "Y102": [6.04, 8.44, 6.84], "Y103": [8.75, 2.23, 9.43], "Y104": [8.59, 11.41, 6.92], "Y105": [5.78, 7.83, 10.08], "Cl106": [5.3, 0.53, 2.95]}}, "gap_in_hse06_ev": 5.1, "gap_in_r2scan_ev": 4.08, "levels": [{"charges": "+1/0", "above_valence_edge_in_hse06_ev": 2.27, "below_conduction_edge_in_hse06_ev": 2.83, "above_valence_edge_in_r2scan_ev": 1.19, "notes_on_hse06": ["Here a carrier lies mainly on the film's atoms beyond the defect's first neighbours at charge +1, in a trap that the film has anyway or that the defect made."]}, {"charges": "0/−1", "above_valence_edge_in_hse06_ev": 0.96, "below_conduction_edge_in_hse06_ev": 4.14, "above_valence_edge_in_r2scan_ev": 0.28}, {"charges": "+1/−1", "above_valence_edge_in_hse06_ev": 1.62, "below_conduction_edge_in_hse06_ev": 3.49, "above_valence_edge_in_r2scan_ev": 0.73, "notes_on_hse06": ["Here a carrier lies mainly on the film's atoms beyond the defect's first neighbours at charge +1, in a trap that the film has anyway or that the defect made."]}], "vertical_levels": [{"from_charge": "0", "to_charge": "−1", "above_valence_edge_in_hse06_ev": 2.69, "below_conduction_edge_in_hse06_ev": 2.41}], "states_in_hse06": [{"charge": "+1", "unpaired_electrons": 0, "carriers": "some trapped elsewhere in the film", "lowest_of_the_charges_tried_at_fermi_levels": "below 1.62 eV", "formation_energy_in_hse06_ev": -1.65, "formation_energy_in_r2scan_ev": -0.99, "correction_included_in_hse06_ev": 0.3, "bonds_of_the_added_Cl": "Y at 2.80, Y at 2.94, Y at 2.94, Y at 3.04, Y at 3.09 Å", "new_bonds_between_anions": ["O7–O16 at 1.47 Å"], "trapped_pairs": [{"what": "two holes, in a new bond", "mainly_on": [{"atom": "O7", "from_the_added_atom_angstrom": 7.9, "bonds": "O at 1.47, Y at 2.37, Y at 2.38, Y at 2.40 Å"}, {"atom": "O16", "from_the_added_atom_angstrom": 7.3, "bonds": "O at 1.47, Y at 2.25, Y at 2.28, Y at 2.57, Y at 2.67 Å"}]}], "other_minima": [{"uncorrected_energy_over_this_in_hse06_ev": 0.68, "unpaired_electrons": 0}, {"uncorrected_energy_over_this_in_hse06_ev": 1.32, "unpaired_electrons": 2}, {"uncorrected_energy_over_this_in_hse06_ev": 1.35, "unpaired_electrons": 0, "carriers": "on or beside the defect"}, {"uncorrected_energy_over_this_in_hse06_ev": 2.02, "unpaired_electrons": 2, "carriers": "on or beside the defect"}], "unpaired_electrons_tried_in_either_method": [0, 2], "starts": {"HSE06": 5, "r²SCAN": 37}, "largest_force_ev_per_angstrom": 0.02, "relaxed_positions_of_atoms_that_moved_over_0.15_angstrom": {"O1": [0.18, 1.19, 12.62], "O3": [4.23, 0.94, 8.88], "O4": [11.65, 0.72, 3.66], "O6": [1.03, 11.6, 10.28], "O7": [3.06, 3.89, 3.71], "O10": [8.56, 10.59, 4.69], "O11": [7.73, 7.47, 2.05], "O12": [5.11, 7.39, 0.48], "O14": [5.01, 3.71, 7.56], "O16": [3.46, 4.09, 14.04], "O18": [4.68, 4.14, 11.14], "O19": [11.13, 9.46, 8.79], "O23": [4.59, -0.77, 11.11], "O24": [2.48, 4.8, 6.8], "O25": [6.49, 1.34, 4.23], "O27": [11.29, -3.37, 5.03], "O28": [9.41, 0.25, 8.54], "O30": [10.58, 9.19, 2.44], "O31": [7.34, 10.85, 2.09], "O33": [2.55, 1.26, 0.34], "O34": [9.64, 6.9, 9.24], "O35": [4.85, 9.26, 8.74], "O42": [2.86, 5.87, 0.7], "O45": [4.16, 2.04, 5.62], "O47": [10.47, 8.67, 11.42], "O49": [10.31, 5.86, 12.16], "O51": [9.03, 4.88, 3.2], "O56": [6.92, 0.65, 7.44], "O57": [1.79, 8.47, 8.13], "O58": [10.61, 4.86, 6.78], "O61": [1.0, 4.04, 12.4], "O62": [1.6, 8.48, -0.82], "O63": [6.78, 5.88, 11.06], "Y64": [6.19, 2.31, 6.36], "Y65": [11.94, 10.2, 12.23], "Y66": [0.56, 9.55, 6.65], "Y67": [9.13, 9.32, 9.56], "Y71": [7.99, 3.01, 3.86], "Y74": [10.29, 3.7, 1.57], "Y75": [5.91, 11.13, 9.67], "Y77": [1.67, 5.33, 2.44], "Y80": [2.74, 10.27, 9.4], "Y81": [4.34, 4.87, 5.45], "Y82": [8.73, 5.87, 7.56], "Y86": [0.21, 7.85, 9.72], "Y90": [3.05, 8.03, 0.79], "Y94": [1.45, 1.91, 2.17], "Y95": [0.68, 1.88, -0.91], "Y96": [8.98, 8.59, 5.35], "Y97": [5.34, 5.54, 12.81], "Y100": [2.63, 5.05, 10.76], "Y103": [8.85, 2.2, 9.57], "Cl106": [9.37, -0.24, -0.45]}}, {"charge": "0", "unpaired_electrons": 1, "carriers": "on or beside the defect", "formation_energy_in_hse06_ev": 0.62, "formation_energy_in_r2scan_ev": 0.2, "bonds_of_the_added_Cl": "Y at 2.89, Y at 2.90, Y at 2.92, Y at 3.19, Y at 3.24 Å", "atoms_with_most_spin": [{"atom": "O1", "spin": 0.68, "from_the_added_atom_angstrom": 2.4, "bonds": "Y at 2.30, Y at 2.31, Y at 2.33, Y at 2.72 Å"}, {"atom": "Cl106", "spin": 0.23}], "other_minima": [{"uncorrected_energy_over_this_in_hse06_ev": 0.27, "unpaired_electrons": 1}, {"uncorrected_energy_over_this_in_hse06_ev": 2.02, "unpaired_electrons": 1, "carriers": "some trapped elsewhere in the film"}], "unpaired_electrons_tried_in_either_method": [1], "starts": {"HSE06": 3, "r²SCAN": 32}, "largest_force_ev_per_angstrom": 0.041, "relaxed_positions_of_atoms_that_moved_over_0.15_angstrom": {"O1": [0.07, 1.02, 12.55], "O28": [9.47, 0.17, 8.63], "O31": [7.38, 10.82, 2.08], "Cl106": [9.63, -0.09, -0.38]}}, {"charge": "−1", "unpaired_electrons": 0, "lowest_of_the_charges_tried_at_fermi_levels": "above 1.62 eV", "formation_energy_in_hse06_ev": 1.59, "formation_energy_in_r2scan_ev": 0.48, "correction_included_in_hse06_ev": -0.06, "bonds_of_the_added_Cl": "Y at 2.90, Y at 2.91, Y at 2.94, Y at 3.00, Y at 3.14 Å", "other_minima": [{"uncorrected_energy_over_this_in_hse06_ev": 0.35, "unpaired_electrons": 0}], "unpaired_electrons_tried_in_either_method": [0], "starts": {"HSE06": 2, "r²SCAN": 22}, "largest_force_ev_per_angstrom": 0.015, "relaxed_positions_of_atoms_that_moved_over_0.15_angstrom": {"O1": [0.2, 1.11, 12.64], "O4": [11.62, 0.64, 3.67], "O28": [9.44, 0.22, 8.59], "O31": [7.35, 10.81, 2.07], "O33": [2.55, 1.31, 0.37], "O56": [7.08, 0.95, 7.56], "Y94": [1.42, 1.84, 2.24], "Cl106": [9.43, -0.25, -0.44]}}]}